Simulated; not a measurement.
{"material": "amorphous Ti₅₉Ba₂₄Ta₁₇ oxide", "family": "optical oxide films and glasses", "design": {"base": "Ti", "second": "Ta", "second_percent": 17, "third": "Ba", "third_percent": 24, "fourth": null, "fourth_percent": 0}, "nominal_atomic_percent": {"Ba": 8.44, "O": 64.85, "Ta": 5.98, "Ti": 20.74}, "method": "The learned potential PET-MAD-S 1.6 cooled 6 melts of about 101 atoms (starting temperature 3400 to 4100 K) at 75 to 90 K/ps, with its pressure corrected to DFT's, to 45% of their starting temperature, and then to 300 K in a few ps. r²SCAN+rVV10 then relaxed each glass's atoms and volume at 0 K. Springs kept the hot anions from pairing. So fast a quench leaves more disorder than a real glass has, and the composition may really crystallise or unmix. VASP then calculated the cells in r²SCAN+rVV10 at one k-point, without spin. A cell counts as relaxed if no force is over 0.15 eV/Å. A learned potential proposes how the ions follow a strain or a field, and directions in which it slides are pinned. That can leave one cell's modulus a fifth too high. The moduli are Voigt's averages, an upper bound. Neighbours are counted within 1.32 times the cation's usual distance to its three nearest anions, and their means are over the cations. The mean bond length averages each kind of bond's median. The formation energy is from the elements' crystals and molecules, whose runs had their own cutoff and k-meshes, with no correction. The electrons' responses are plain r²SCAN's. The spectrum is of independent electrons on a finer mesh, with the empty bands raised by HSE06's shift. Tauc's line is fitted where α is 30,000 to 200,000 per cm, and no gap is given where it ends well below the cells' lowest transitions. The index is at 633 nm, from ε∞ in a finite field, with that spectrum's dispersion.", "check_against_measurements": {"summary": "Against measurements on dense films and bulk glasses of oxides and oxynitrides, this method's mean error, and its root-mean-square error in a change, were: density 1% low and 5% (45 cases); Young's modulus 18% low and 21% (29 cases); index 1% high and 3% (34 cases); dielectric constant κ 3% low and 37% (76 cases); Tauc gap 13% low and 23% (31 cases, and 1 with no value). Over amorphous materials of all sorts, they were 1% high and 2% for 50 bond lengths, and 1% high and 13% for 53 coordination numbers. No formation energy or thermal conductivity was compared.", "properties": {"density": {"bar": "met", "least_change_taken_as_resolved": "12%"}, "Young's modulus": {"bar": "missed, with an error in a change of 21% (23% among films), against a bar of 11% and 64% for predicting no change", "least_change_taken_as_resolved": "26%"}, "refractive index": {"bar": "missed, with an error in a change of 4.1% among films, against a bar of 3.5% and 19% for predicting no change", "least_change_taken_as_resolved": "7%"}, "dielectric constant κ": {"bar": "missed, with an error in a change of 37% (45% among films), against a bar of 15% and 90% for predicting no change", "least_change_taken_as_resolved": "57%"}, "Tauc gap": {"bar": "missed, with an error in a change of 23%, against a bar of 9% and 39% for predicting no change", "least_change_taken_as_resolved": "26%"}, "mean bond length": {"bar": "missed, with an error in a change of 2.7% among films, against a bar of 2% and 22% for predicting no change", "least_change_taken_as_resolved": "4%"}, "mean coordination number": {"bar": "missed, with an error in a change of 13% (15% among films), against a bar of 10% and 69% for predicting no change", "least_change_taken_as_resolved": "17%"}}}, "density_g_per_cm3": {"mean": 5.157, "standard_error": 0.037, "cells": 6}, "youngs_modulus_gpa": {"mean": 88.777, "standard_error": 2.371, "cells": 6}, "refractive_index": {"mean": 2.147, "standard_error": 0.015, "cells": 4}, "static_dielectric_constant": {"mean": 22.643, "standard_error": 1.595, "cells": 4}, "tauc_gap_ev": {"mean": 4.334, "standard_error": 0.027, "cells": 4}, "mean_coordination": {"mean": 6.31, "standard_error": 0.043, "cells": 6}, "mean_bond_length_angstrom": {"mean": 2.241, "standard_error": 0.003, "cells": 6}, "formation_energy_ev_per_atom": {"mean": -3.319, "standard_error": 0.005, "cells": 6}, "reuss_lower_bound_on_youngs_modulus_gpa": 79.412, "neighbours": {"Ba": {"O": {"number": 9.039, "median_distance_angstrom": 2.819}}, "O": {"Ba": {"number": 1.173, "median_distance_angstrom": 2.819}, "Ta": {"number": 0.537, "median_distance_angstrom": 1.977}, "Ti": {"number": 1.71, "median_distance_angstrom": 1.927}}, "Ta": {"O": {"number": 5.861, "median_distance_angstrom": 1.977}}, "Ti": {"O": {"number": 5.333, "median_distance_angstrom": 1.927}}}, "spectrum": {"note": "Near and below the gap it includes the defect states that so fast a quench leaves.", "photon_energy_ev": [3.3, 3.8, 4.3, 4.8, 5.3, 5.8, 6.3, 6.8, 7.3], "epsilon_2": [0.0, 0.0, 0.014, 0.82, 2.822, 4.482, 4.979, 4.969, 4.812]}, "notes_on_the_results": {"remarks": ["HSE06's highest filled and lowest empty levels at Γ, which may be a defect's, lie 4.38, 4.28, 4.42, 4.37 eV apart in the cells. It puts the six levels on each side of the gap 1.19 eV further apart, on average, than r²SCAN does.", "Tauc's line is fitted to the cells' mean r²SCAN spectrum of independent electrons, raised by that much, where α is 30,000 to 200,000 cm⁻¹. α first reaches 10,000 cm⁻¹ at 4.50 eV and 100,000 cm⁻¹ at 4.90 eV.", "The cells' own indices are 2.174, 2.145, 2.103, 2.163, and those cells' mean density is 5.165 g/cm³."]}, "run_times": ["melt and quench on the learned potential PET-MAD-S 1.6 (with VASP's single points, to correct its pressure), 6 runs (100 to 102 atoms): 7,767 to 17,273 s each on 4 vCPUs (AMD EPYC).", "r²SCAN+rVV10 relaxation in VASP, 6 runs (100 to 102 atoms): 621 to 5,609 s each on 16 vCPUs (AMD EPYC, Intel Xeon).", "r²SCAN response to a field in VASP, 4 runs (100 to 102 atoms): 2,264 to 4,719 s each on 16 vCPUs (AMD EPYC).", "r²SCAN+rVV10 force constants in VASP, 4 runs (100 to 102 atoms): 715 to 2,508 s each on 16 vCPUs (AMD EPYC, Intel Xeon).", "r²SCAN+rVV10 elastic constants in VASP, 6 runs (100 to 102 atoms): 1,323 to 3,444 s each on 16 vCPUs (AMD EPYC, Intel Xeon).", "HSE06 levels in VASP, 4 runs (100 to 102 atoms): 321 to 469 s each on 16 vCPUs (AMD EPYC, Intel Xeon).", "r²SCAN optical spectrum in VASP, 4 runs (100 to 102 atoms): 921 to 1,343 s each on 16 vCPUs (AMD EPYC, Intel Xeon)."]}